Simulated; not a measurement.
{"material": "amorphous SiO₂/largely crystalline HfO₂ with an oxide layer of 50% P and 50% Y", "family": "dipole layers between amorphous silica and largely crystalline hafnia", "design": {"dopant": "P", "codopant": "Y", "share": 50}, "added_cations_1e14_per_cm2": {"P": 3.63, "Y": 3.63}, "method": "Learned potentials made this structure. NEP89 quenched the two films, and PET-MAD relaxed them, and then, with every mass set to 25 u, melted the middle of the stack at 5000 K, held it at 3200 K for 4.5 ps, cooled it to 1400 K in 9 ps and then to 100 K, and relaxed it. r²SCAN at 500 eV (PAW, Γ point, dipole correction) then relaxed it for up to 12 steps, towards 0.12 eV/Å. Atoms tagged 0 stayed where the potentials put them, and those tagged 2 moved as one body. A threshold shift is the vacuum step of a blank, which is the same stack with a layer of HfO₂, less this stack's. In trials with P alone, no chain of bonds joined the silica to the hafnia in 3 of 16 cells. The shift of such a cell is that of two separate faces with the oxide between them, and not of a bonded gate stack.", "check_against_measurements": "This method missed its check: for six elements, differences between mean shifts were 0.32 V off, where 0.25 was allowed and predicting no change gives 0.44. That supports a large change's direction, and not its size. The other quantities are unchecked. No measured shift was compared for P. Measured with Y alone, in other stacks: −0.14 V for 0.1 nm of its oxide, and −0.22 V for 0.7 nm (Zheng et al., IEEE Transactions on Electron Devices, 2022).", "limits": "There is no silicon channel, gate metal or fixed charge, and the layer was put at the interface by hand. The potentials have no explicit long-range electrostatics. PET-MAD's energies favour large dipoles more than r²SCAN's do, so it probably exaggerates differences between layers. The slab's free faces can set its gap.", "note": "This is one small glass. Its step scatters by about 0.8 V from glass to glass, so only the mean of many is a prediction. A state's shares are as the DFT code divides it among the atoms, and another division would give other shares.", "caution": "Some of these results are doubtful; see the notes after them.", "zero_of_the_shifts": "The blank only adds HfO₂ to HfO₂, which should shift nothing, yet its vacuum step lies 0.26 ± 0.05 V from that of the stack with no layer, for an unknown cause. So the zero of these shifts is unsure by about that much, and those from the blank were mostly more negative than the measured ones.", "threshold_shift_of_all_cells_V": {"mean": -0.352, "standard_error": 0.103, "cells": 126, "mean_from_the_stack_with_no_layer": -0.091}, "r2SCAN": {"vacuum_step_hafnia_less_silica_eV": 0.097, "slab_gap_eV": 4.297, "highest_filled_state_shares": {"Si": 0.0, "O": 0.96, "Hf": 0.04, "Y": 0.0, "P": 0.0}, "lowest_empty_state_shares": {"Si": 0.23, "O": 0.71, "Hf": 0.01, "Y": 0.05, "P": 0.0}, "threshold_shift_V": -1.47, "largest_force_left_eV_per_angstrom": 0.067, "dopants": {"P": {"effective_coordination_number": 3.88, "oxygen_bond_angstrom": 1.534, "share_of_its_oxygens_on_Si": 0.38, "share_of_its_oxygens_on_Hf": 0.25}, "Y": {"effective_coordination_number": 4.83, "oxygen_bond_angstrom": 2.239, "share_of_its_oxygens_on_Si": 0.11, "share_of_its_oxygens_on_Hf": 0.63}}, "Si_O_Si_bridges": 43, "oxygens_on_one_Si": 10, "O_O_bonds": 0}, "structure_from_the_learned_potentials": {"cell_angstrom": [10.5, 10.5, 30.0], "elements": "Si Si Si O Si O Si O O O O Si Si Si Si O O Si O Si Si O O Si O Si O O Si O O Si O Si O Si Si O Si Si Si O O O O O O O O Si O O O O Si O O O O O O O O O O O O O O O O O O Hf Hf O O O O O O O O O Hf O O O O O O O O Hf O O O Hf O Hf O O Hf O Hf Hf Hf O O O Hf O O Hf Hf O O Hf O O Hf Hf O O O Hf Hf O O Hf Hf O Hf O O O O Hf Hf O O Hf O O O O O O O Y O O O P O O Y P O O O O Y O P O P Y", "tags": "101111000111011101011101101001101000010001110000010101001001000001010111211112112111222122212111221211221122222222112222112121111211212112121221111111111111111111111111", "positions_angstrom": [[2.867, 6.563, 11.584], [4.583, 10.281, 6.317], [5.601, 5.91, 11.216], [9.012, 1.073, 9.984], [9.363, 3.182, 13.554], [9.061, 7.301, 10.812], [7.96, 3.932, 8.702], [3.571, 0.845, 5.559], [2.392, 4.998, 7.821], [2.685, 4.16, 14.426], [5.878, 6.791, 9.897], [6.74, 9.496, 13.748], [2.43, 1.911, 6.076], [2.472, 1.124, 11.723], [5.4, 2.772, 10.608], [2.991, 0.959, 10.171], [4.439, 0.126, 7.92], [1.816, 3.981, 13.087], [9.932, 1.533, 7.575], [8.9, 7.888, 12.333], [8.379, 2.267, 10.907], [4.392, 6.488, 12.104], [4.771, 2.489, 9.097], [0.99, 9.014, 11.642], [5.408, 4.371, 10.788], [3.667, 1.329, 8.721], [3.037, 6.533, 9.972], [2.744, 3.464, 5.647], [8.448, 7.494, 6.873], [5.739, 8.446, 14.393], [1.242, 0.072, 11.856], [3.612, 7.319, 6.604], [10.345, 8.578, 12.752], [7.721, 10.218, 6.135], [0.664, 5.128, 5.955], [2.115, 6.365, 8.652], [6.062, 6.389, 8.342], [6.894, 6.04, 12.176], [2.249, 4.91, 6.196], [8.604, 1.15, 8.429], [9.87, 1.815, 5.971], [2.039, 2.613, 12.18], [9.131, 2.164, 12.304], [0.521, 8.764, 10.12], [9.361, 3.34, 5.634], [0.924, 1.578, 5.506], [7.606, 2.42, 8.244], [9.434, 7.773, 8.151], [8.337, 8.736, 5.833], [10.106, 7.52, 9.574], [4.711, 6.505, 7.482], [4.669, 2.25, 11.982], [7.852, 10.403, 7.748], [8.828, 6.657, 13.442], [9.651, 4.77, 6.377], [9.295, 4.494, 7.95], [0.623, 6.3, 9.297], [6.132, 10.405, 5.79], [3.072, 6.178, 5.547], [7.751, 10.076, 14.839], [4.128, 8.732, 6.017], [7.008, 7.414, 7.567], [8.808, 6.131, 6.043], [6.715, 4.896, 8.332], [2.352, 7.602, 7.613], [9.186, 2.529, 14.944], [8.712, 0.802, 5.392], [2.202, 7.99, 12.099], [2.51, 1.845, 7.703], [8.466, 3.779, 10.251], [7.654, 8.86, 12.501], [0.227, 4.019, 13.377], [8.653, 1.718, 24.535], [3.164, 7.04, 20.434], [5.774, 8.794, 19.321], [1.632, 7.043, 19.018], [9.229, 9.727, 18.669], [8.622, 3.468, 22.58], [9.965, 3.616, 18.942], [1.42, 10.032, 18.039], [0.968, 8.704, 24.608], [2.092, 4.99, 20.445], [7.236, 5.202, 20.691], [4.468, 3.458, 18.856], [4.777, 5.206, 23.065], [8.656, 8.71, 24.544], [8.62, 10.457, 22.588], [1.825, 4.685, 17.474], [5.897, 3.459, 22.768], [3.407, 1.71, 24.547], [8.626, 6.968, 22.579], [4.588, 1.707, 20.991], [0.652, 6.962, 22.779], [3.19, 5.12, 16.155], [7.152, 3.448, 18.917], [9.807, 5.322, 20.849], [3.408, 8.701, 24.535], [7.366, 6.959, 24.161], [2.128, 1.765, 20.155], [10.033, 5.214, 23.066], [4.37, 10.362, 18.867], [2.0, 8.969, 20.533], [7.361, 3.464, 24.161], [3.374, 6.94, 22.587], [8.288, 6.873, 20.394], [3.222, 0.13, 20.443], [10.033, 8.709, 23.078], [3.367, 10.463, 22.59], [3.368, 3.45, 22.581], [3.406, 5.197, 24.541], [10.033, 1.712, 23.073], [0.966, 1.712, 24.603], [0.963, 5.212, 24.599], [7.364, 10.461, 24.169], [8.172, 9.927, 16.773], [3.035, 6.973, 15.579], [0.645, 3.462, 22.782], [2.118, 10.457, 24.178], [6.217, 8.707, 24.592], [0.646, 10.459, 22.795], [8.583, 3.594, 20.401], [5.728, 5.168, 19.13], [6.212, 5.21, 24.59], [10.252, 9.759, 16.164], [8.653, 5.218, 24.532], [3.313, 3.304, 20.469], [0.733, 5.183, 19.052], [4.84, 1.869, 14.524], [7.26, 8.57, 20.73], [2.116, 6.953, 24.172], [0.508, 8.682, 19.22], [6.91, 6.876, 18.809], [4.776, 1.711, 23.071], [9.826, 8.603, 20.9], [6.214, 1.716, 24.594], [9.253, 1.688, 20.864], [6.372, 9.181, 17.372], [4.784, 8.705, 23.068], [8.475, 10.327, 20.477], [5.892, 10.46, 22.784], [6.762, 0.284, 19.724], [2.117, 3.458, 24.17], [5.898, 6.956, 22.77], [4.564, 5.28, 20.85], [7.687, 1.283, 17.222], [9.65, 6.839, 18.548], [0.205, 7.021, 16.298], [4.458, 7.139, 18.948], [3.473, 0.434, 12.849], [5.799, 1.649, 18.425], [8.282, 7.62, 16.494], [4.49, 8.704, 20.983], [5.949, 0.223, 12.914], [4.796, 1.22, 13.217], [6.781, 5.793, 14.719], [0.531, 1.587, 16.875], [1.428, 8.286, 15.031], [0.946, 0.159, 16.683], [9.024, 5.192, 16.748], [2.049, 5.298, 12.126], [5.02, 5.342, 16.993], [6.789, 2.007, 10.845], [5.922, 7.281, 16.211], [2.034, 10.293, 15.652], [9.37, 6.645, 16.939], [8.124, 4.26, 13.275], [7.607, 5.672, 13.505], [9.161, 2.888, 17.011]]}, "structure_after_r2SCAN": {"cell_angstrom": [10.5, 10.5, 30.0], "elements": "Si Si Si O Si O Si O O O O Si Si Si Si O O Si O Si Si O O Si O Si O O Si O O Si O Si O Si Si O Si Si Si O O O O O O O O Si O O O O Si O O O O O O O O O O O O O O O O O O Hf Hf O O O O O O O O O Hf O O O O O O O O Hf O O O Hf O Hf O O Hf O Hf Hf Hf O O O Hf O O Hf Hf O O Hf O O Hf Hf O O O Hf Hf O O Hf Hf O Hf O O O O Hf Hf O O Hf O O O O O O O Y O O O P O O Y P O O O O Y O P O P Y", "tags": "101111000111011101011101101001101000010001110000010101001001000001010111211112112111222122212111221211221122222222112222112121111211212112121221111111111111111111111111", "positions_angstrom": [[2.802, 6.558, 11.585], [4.583, 10.281, 6.317], [5.518, 5.914, 11.185], [8.975, 1.046, 9.977], [9.306, 3.162, 13.488], [9.057, 7.181, 10.77], [7.96, 3.932, 8.702], [3.571, 0.845, 5.559], [2.392, 4.998, 7.821], [2.696, 4.021, 14.256], [5.812, 6.806, 9.875], [6.626, 9.395, 13.53], [2.43, 1.911, 6.076], [2.388, 1.109, 11.658], [5.369, 2.782, 10.62], [2.976, 0.909, 10.136], [4.439, 0.126, 7.92], [1.749, 3.938, 12.975], [9.932, 1.533, 7.575], [8.818, 7.837, 12.249], [8.369, 2.262, 10.89], [4.322, 6.459, 12.108], [4.771, 2.489, 9.097], [0.918, 9.0, 11.608], [5.315, 4.379, 10.757], [3.667, 1.329, 8.721], [3.012, 6.55, 9.975], [2.744, 3.464, 5.647], [8.448, 7.494, 6.873], [5.644, 8.313, 14.139], [1.16, 0.058, 11.783], [3.612, 7.319, 6.604], [10.247, 8.552, 12.679], [7.721, 10.218, 6.135], [0.664, 5.128, 5.955], [2.115, 6.365, 8.652], [6.062, 6.389, 8.342], [6.86, 6.027, 12.059], [2.249, 4.91, 6.196], [8.604, 1.15, 8.429], [9.87, 1.815, 5.971], [1.941, 2.619, 12.002], [9.178, 2.134, 12.24], [0.489, 8.724, 10.081], [9.361, 3.34, 5.634], [0.924, 1.578, 5.506], [7.606, 2.42, 8.244], [9.434, 7.773, 8.151], [8.337, 8.736, 5.833], [10.099, 7.463, 9.558], [4.711, 6.505, 7.482], [4.616, 2.243, 11.964], [7.852, 10.403, 7.748], [8.71, 6.663, 13.411], [9.651, 4.77, 6.377], [9.295, 4.494, 7.95], [0.615, 6.256, 9.258], [6.132, 10.405, 5.79], [3.072, 6.178, 5.547], [7.646, 9.989, 14.595], [4.128, 8.732, 6.017], [7.008, 7.414, 7.567], [8.808, 6.131, 6.043], [6.715, 4.896, 8.332], [2.352, 7.602, 7.613], [8.961, 2.487, 14.824], [8.712, 0.802, 5.392], [2.125, 7.98, 12.084], [2.51, 1.845, 7.703], [8.481, 3.77, 10.233], [7.558, 8.801, 12.273], [0.191, 3.975, 13.39], [8.314, 1.579, 24.24], [2.857, 6.897, 20.139], [5.45, 8.662, 19.048], [1.326, 6.916, 18.738], [8.939, 9.633, 18.413], [8.283, 3.33, 22.286], [9.678, 3.477, 18.699], [1.174, 9.931, 17.861], [0.629, 8.565, 24.314], [1.773, 4.849, 20.16], [6.92, 5.057, 20.41], [4.163, 3.329, 18.56], [4.438, 5.067, 22.77], [8.317, 8.571, 24.25], [8.281, 10.318, 22.294], [1.576, 4.53, 17.25], [5.558, 3.32, 22.474], [3.068, 1.572, 24.252], [8.286, 6.829, 22.284], [4.263, 1.564, 20.676], [0.313, 6.823, 22.485], [3.001, 4.984, 16.01], [6.881, 3.283, 18.626], [9.487, 5.202, 20.563], [3.069, 8.562, 24.24], [7.027, 6.82, 23.866], [1.8, 1.634, 19.871], [9.694, 5.075, 22.771], [4.04, 10.21, 18.575], [1.671, 8.819, 20.286], [7.022, 3.325, 23.866], [3.034, 6.801, 22.292], [7.968, 6.74, 20.124], [2.879, -0.009, 20.149], [9.694, 8.57, 22.783], [3.028, 10.324, 22.295], [3.029, 3.311, 22.286], [3.067, 5.058, 24.246], [9.694, 1.573, 22.778], [0.627, 1.573, 24.308], [0.624, 5.073, 24.304], [7.025, 10.322, 23.874], [7.896, 9.789, 16.561], [2.846, 6.839, 15.423], [0.306, 3.323, 22.488], [1.778, 10.318, 23.884], [5.878, 8.568, 24.298], [0.307, 10.32, 22.5], [8.284, 3.461, 20.135], [5.45, 5.01, 18.872], [5.873, 5.071, 24.296], [10.032, 9.522, 16.014], [8.314, 5.079, 24.237], [2.989, 3.161, 20.175], [0.427, 5.057, 18.774], [4.883, 1.73, 14.48], [6.932, 8.43, 20.449], [1.777, 6.814, 23.877], [0.202, 8.55, 18.971], [6.607, 6.736, 18.522], [4.437, 1.572, 22.776], [9.489, 8.462, 20.614], [5.875, 1.578, 24.299], [8.924, 1.546, 20.573], [6.088, 9.041, 17.096], [4.445, 8.566, 22.774], [8.137, 10.192, 20.207], [5.553, 10.322, 22.49], [6.43, 0.128, 19.443], [1.778, 3.319, 23.875], [5.559, 6.817, 22.475], [4.248, 5.144, 20.555], [7.307, 1.119, 16.957], [9.348, 6.73, 18.28], [-0.075, 6.812, 16.033], [4.135, 6.998, 18.64], [3.36, 0.46, 12.82], [5.436, 1.488, 18.149], [8.02, 7.512, 16.234], [4.165, 8.566, 20.683], [5.808, 0.12, 12.718], [4.738, 1.157, 13.148], [6.628, 5.64, 14.558], [0.111, 1.41, 16.71], [1.222, 8.168, 14.951], [0.645, 0.032, 16.512], [8.684, 5.067, 16.526], [1.938, 5.301, 12.066], [4.833, 5.184, 16.754], [6.773, 2.052, 10.866], [5.672, 7.144, 15.988], [1.75, 10.24, 15.475], [9.076, 6.509, 16.686], [8.123, 4.26, 13.091], [7.529, 5.624, 13.397], [8.726, 2.763, 16.871]]}, "notes_on_the_results": {"known_limit": "The melt's height was fixed by an assumed volume for each oxide, mostly near its crystal's, so the added thickness largely repeats that input, and says little about which volumes suit a glass. Also, the blank's own HfO₂ opens about two Si–O–Si bridges a cell, and leaves about four more oxygens on one Si, so a gain in bridges against the blank needn't mean that a layer makes any. "}, "run_times": ["melt and quench of 2 cells with the learned potential PET-MAD, 64 runs (168 atoms): 2,067 to 4,628 s each on 4 vCPUs (AMD EPYC, Intel Xeon).", "r²SCAN relaxation, 128 runs (168 atoms): 126 to 1,154 s each on 16 vCPUs (AMD EPYC, Intel Xeon).", "HSE06 single point, 4 runs (168 atoms): 426 to 1,003 s each on 16 vCPUs (AMD EPYC, Intel Xeon)."]}